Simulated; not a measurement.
{"formula": "BaY4Si3O13", "space_group": "P6_3", "property": "spin–orbit splittings at the band edges", "method": {"name": "r²SCAN with spin–orbit coupling", "program": "dft", "known_error": "In our tests on 11 semiconductors with no atom heavier than tellurium, r²SCAN's split-off energies were typically 5% under the measured ones (in Carrier and Wei, arXiv:cond-mat/0403409), while its gaps are usually too narrow, and its spin splittings have had only one test against measurement (Sakano et al., arXiv:1205.3005)."}, "notes": ["The bands, and so the gap, were made self-consistent with spin–orbit coupling, with no atom moved.", "The remaining notes are on the crystal's structure and ground state.", "The gap in r²SCAN is typically 20 to 30% too narrow, by our tests."], "values": {"r²SCAN_gap_without_the_coupling_eV": 5.19, "r²SCAN_gap_with_the_coupling_eV": 5.19, "valence_top_at": "K", "conduction_bottom_at": "Γ", "valence_spin_splitting_meV": 0, "conduction_spin_splitting_meV": 0, "conduction_spin_splitting_coefficient_α_eV_Å": "under 0.05"}, "structure": {"cell": {"a": 9.41, "c": 7.017}, "sites": [["Ba", "2b", "1/3", "2/3", -0.0034], ["Y", "2b", "1/3", "2/3", 0.4982], ["Y", "6c", 0.005, 0.7709, 0.2453], ["Si", "6c", 0.0213, 0.6349, 0.7493], ["O", "2a", 0, 0, 0.2672], ["O", "6c", 0.1009, 0.7571, 0.9317], ["O", "6c", 0.0699, 0.7604, 0.5691], ["O", "6c", 0.1068, 0.5229, 0.7112], ["O", "6c", 0.1756, 0.4708, 0.2818]], "relaxed_in": "r²SCAN", "starting_structure": "a guess, made by putting other elements into a known structure and scaling its cell"}, "ground_state": {"method": "r²SCAN", "program": "dft", "energy_above_hull_meV_per_atom": 23, "magnetic_order": "none"}, "notes_on_the_results": {"notes": ["Without the coupling, neither edge is a threefold level that lies clear of the other bands, so no split-off energy is given.", "Spins at the valence edge: the band's two branches lie within 1 meV of each other. The edge is a valley away from the k-points at which time reversal makes them meet, so it has no linear coefficient.", "Spins at the conduction edge: the band's two branches lie within 1 meV of each other. Near Γ they have no splitting that is linear in k, or one with a coefficient under 0.05 eV Å. The fit gives about 0.008, which is too small to be resolved here."]}, "run_times": {"this_property": ["r²SCAN+SOC single point with band energies (42 atoms, 36 k-points, with a search for the band edges over many further k-points): 2.6 min on 16 vCPUs (AMD EPYC)."]}}